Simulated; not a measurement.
{"formula": "PdSn4S3", "space_group": "Pm", "property": "optical response and colour of a metal", "method": {"name": "r²SCAN+rVV10", "program": "dft", "known_error": "In our tests on 21 metals, its reflectance near 633 nm missed the measured one by 4 percentage points in the median, but by 19 to 28 in copper, TiN and AuAl₂, and in an earlier test by 38 in VN."}, "notes": ["The spectrum is that of independent particles, without local fields or spin–orbit coupling. The free electrons' damping isn't calculated, but taken as 0.1 eV. The transitions between bands are smeared by 0.1 eV, and their lifetimes, which would smooth peaks and dips, are left out.", "A reflectance is a flat surface's at normal incidence, and the colour is that of its mirror reflection in daylight. They and ε are means over polarisations. The film is free-standing and has that mean ε, and the sunlight is AM1.5G. The sphere is far smaller than the wavelength, and a value for a range is a mean over photon energy. The dip is the lowest clear local minimum from 390 to 750 nm, and its place is only rough.", "Local fields would change ε most for light polarised perpendicular to its layers.", "The lowest plasmon is taken as the first energy at which ε₁ rises through zero with an ε₂ under 2, or under 5 if that zero is sharp. The strongest peak of energy loss can lie far higher. Over 8 eV ε₁ often grazes zero, so the plasmon can be many eV wide, and another zero could have counted. Its energy hasn't been tested against measurement."], "values": {"unscreened_plasma_energy_of_free_electrons_eV": 3.38, "least_unscreened_plasma_energy_over_polarisations_eV": 0.9, "polarisation_of_plasmon_and_onset": "in the direction in which the crystal conducts best", "lowest_plasmon_eV": 16.33, "interband_onset_eV": null, "reflectance_percent": {"450 nm": 46, "550 nm": 50, "633 nm": 46, "650 nm": 45}, "permittivity_at_633_nm": {"ε1": 14, "ε2": 17}, "dip_in_reflectance": {"wavelength_nm": 390, "reflectance_percent": 41}, "interband_ε2": {"0.5 eV": 12, "0.75 eV": 8.9, "1 eV": 11, "1.25 eV": 10, "1.5 eV": 17, "2 eV": 18, "3 eV": 13, "5 eV": 9.0}, "colour_CIELAB": {"L*": 75, "a*": -3, "b*": 3, "C*": 4}, "sunlight_absorbed_by_an_opaque_piece_percent": 53, "daylight_through_a_10_nm_film_percent": 22, "width_of_hyperbolic_range_eV": 0.37, "absorption_of_a_small_sphere_in_water_um2_per_um3": {"400 to 700 nm": 12, "700 to 1350 nm": 5.5}, "mean_interband_ε2_from_800_to_2500_nm": 11}, "structure": {"cell": {"a": 4.097, "b": 3.881, "c": 11.71, "beta": 101.04}, "sites": [["Pd", "1a", 0, 0, 0], ["Sn", "1a", 0.146, 0, 0.2334], ["Sn", "1a", 0.8175, 0, 0.765], ["Sn", "1b", 0.1858, 0.5, 0.4969], ["Sn", "1b", 0.5079, 0.5, 0.0213], ["S", "1a", 0.7698, 0, 0.5434], ["S", "1b", 0.3684, 0.5, 0.7275], ["S", "1b", 0.6097, 0.5, 0.2469]], "relaxed_in": "r²SCAN+rVV10", "starting_structure": "a calculated one from the Open Quantum Materials Database"}, "ground_state": {"method": "r²SCAN+rVV10", "program": "dft", "energy_above_hull_meV_per_atom": 87, "magnetic_order": "none"}, "notes_on_the_results": {"notes": ["The free electrons' plasma energy is 3.38 eV (4.2 along b, 4.0 along a and 0.9 perpendicular to the ab plane). The plasmon is given for light polarised in the direction in which the crystal conducts best. That polarisation's ε₁ first rises through zero at 1.09 eV, but with an ε₂ of 17 that is too damped to count as a plasmon. The lowest zero that is sharp, or has little loss, is the plasmon at 16.33 eV.", "Up to 8 eV, the mean ε₂ of the transitions between bands has local peaks of 21 at 2.2 eV and 17 at 3.6 eV. For light polarised in the direction in which the crystal conducts best, the ε₂ of the transitions between bands is already over 1 at 0.3 eV, the lowest energy that is looked at, so no onset is given. A clear window, in which it stays under 1 just above the plasmon, is looked for only where the plasmon lies under 5 eV.", "At 633 nm, depending on the polarisation, the reflectance runs from 42 to 48%, a contrast of 6 points.", "The absorption of a small sphere of it in water has no strong, clear peak between 0.5 and 5 eV, but rises to 58 μm² per μm³ by 5 eV. The sphere's plasmon needs ε₁ near −3.5 and a small ε₂.", "From 0.3 eV, the lowest energy that is looked at, to 0.67 eV the crystal is hyperbolic: ε₁ is negative for one polarisation and positive for another, and in both larger in size than ε₂. The loss matters least at 0.32 eV, where ε is −129 + 68i along b and 14 + 3.6i perpendicular to the ab plane. Its upper end is set by the negative ε₁, and just beyond it ε is −19 + 19i along b."]}, "run_times": {"this_property": ["r²SCAN+rVV10 single point with independent-particle optics (8 atoms, 324 k-points, 105 bands, k·p interpolation between the k-points): 47 s on 16 vCPUs (AMD EPYC)."]}}